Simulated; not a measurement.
{"property": "core-level binding energies and their shifts (XPS)", "surface": "amorphous HfO₂ with 6.7 OH per nm²", "species": "HCOOH (formic acid), after a reaction on the surface. It is split into CHO2 (bonded to the surface's Hf) and H (bonded to the surface's O). Within the adsorbate 1 O–H bond opened.", "series": ["Core levels of the products of the adsorption of the carboxylic acids, RCOOH, on amorphous HfO₂ with 6.7 OH per nm², changing the group R", "Core levels of the products of the adsorption of HCOOH on hydroxylated amorphous oxides, changing the oxide", "Core levels of the products of the adsorption of HCOOH on hydroxylated HfO₂, changing its form and face"], "slab": "The slab was cut from a glass that the learned potential PET-MAD-S 1.6 quenched from the melt, and that r²SCAN+rVV10 relaxed to zero stress. Its lower part is held, and carries three split water molecules. That potential placed the water, and annealed the slab, and r²SCAN+rVV10 then chose among several forms. Here its cell has 65 O, 28 Hf, 16 H and C in all, on 1.19 nm², which makes 0.84 of the added species per nm². This is one patch of 1.2 nm² of one glass, whose sites differ from each other and from other patches'.", "definition": "A binding energy is the energy that takes one electron out of that atom's core shell, with the other electrons relaxed and the nuclei held, as in the main line of an X-ray photoelectron spectrum (XPS). It counts from the clean face's vacuum level, with the substrate's own lines held where they are on the clean face, as spectra are aligned in practice. A measured spectrum counts from the sample's Fermi level, and so lies several eV lower, so it's the distances between the lines here, the substrate's included, that compare with one. A shift is this line less the other, so that a positive one is a higher binding energy. Its initial-state part is the change in the depth of the shell's Kohn–Sham level without a hole, and its final-state part is the rest, which is negative where the hole is better screened. Satellites, multiplets and vibrations are left out.", "method": "Plane-wave PAW DFT in VASP 6.6.1, in r²SCAN, HSE06 and PBEsol, all on that one structure, with a cutoff of 450 eV, real-space projectors, Gaussian smearing of 0.05 eV, the Γ point, and the Coulomb kernel cut off across the vacuum. The PAW files are O, Hf_sv_GW, H and C. Each energy is the difference of two self-consistent total energies, with and without the hole (ΔSCF). The hole is spherical and has no spin, and the rest of the core is frozen. The runs have no spin. The electron leaves the slab. Our own classical correction turns the thin slab, with a hole in every cell, into a thick solid with one hole. It treats the hole as a charge in a layered dielectric (after Komsa and Pasquarello, Phys. Rev. Lett. 110, 095505, 2013), whose permittivity is the slab's own answer to a field in r²SCAN. With a hole the bands' fillings are held, with few or no empty bands, so VASP's warnings of too few bands and of their order are expected. The energy is minimised until a step gains under 3 meV, or for at most 16 steps (twice, if those still gain over 30), in PBEsol from the ground state's orbitals, and then in each other functional from the last one's. That aims at the state which grows out of the ground state, though where the hole pulls an empty level down, electrons can drift into it. Charges are Bader's, from critic2, and count the hole's own. They're only a rough guide to a shift, since a hole makes its atom's basin swell, and the border between two atoms of one element moves easily. So a species' gain of Bader electrons overstates what the hole draws from the slab, most of all where its atom is bonded to the surface. A bond here is a distance within about 0.4 Å of the sum of two covalent radii.", "scale": "The calculation gives only differences, so each functional is made to match one measured line of each element, which no shift depends on: O 1s at 539.9 eV in H2O gas (as given by Ozaki et al., 2016); C 1s at 290.84 eV in CH4 gas (as given by Wang and Chong, 2025); Hf 4f7/2 at 14.2 eV from the Fermi level in hafnium (as given by the X-Ray Data Booklet), with HSE06 made to match r²SCAN on HfCl4 gas instead. ", "known_errors": "Our lab check was on OH, water and small molecules on oxides, half of them on TiO₂. r²SCAN missed 14 measured shifts between two lines of one element in one sample by 0.30 eV on average, or 11% of their mean size (HSE06 by 0.31 eV and PBEsol by 0.29 eV), and by 1.1 at most, and had the right sign in 14 of the 14 of 0.2 eV or more. It missed 4 distances between lines of unlike elements by 0.34 eV on average, or 0.16% (HSE06 by 0.26 eV and PBEsol by 0.53 eV), and by 0.5 at most. That met our own marks. It had no case like this one, with such a species on this sort of substrate, so these values' errors may be larger. A transition metal's own line in a compound is less sure: r²SCAN missed 6 measured shifts of Ti, Cr, Fe and Co between gases by 0.45 eV on average, or 18% (HSE06 by 0.30 eV). The scale of Hf is set in a metallic crystal, and carries over to other materials less well. On such scales r²SCAN's binding energies of gases were off from measurements by -0.1 to +0.1 eV for Sn, -1.2 to -0.3 eV for Ti, -1.1 to -0.3 eV for Cr, +0.3 to +0.4 eV for Fe and +0.2 to +0.9 eV for Co (at most 0.3%), and no other element was tested. A distance between such a line and another element's has that error too, and shifts between like compounds should be surer. On the molecules by which we chose the PAW files, r²SCAN's shifts differed on average from those of all-electron PySCF, whose whole core relaxes, by 0.03 eV for O (2%; 8 molecules; 0.05 eV in the final-state part alone), 0.05 eV for C (1%; 10 molecules; 0.03 eV in the final-state part alone) and 0.04 eV for Hf (2%; 3 molecules; 0.25 eV in the final-state part alone). In tests on a few insulators and semiconductors, a line moved by 0.03 eV on average and 0.16 at most with the holes twice as far apart, at the same coverage (21 holes, in PBEsol); by 0.03 eV on average and 0.10 at most with a thicker slab (9 holes, in PBEsol); by 0.01 eV on average and 0.08 at most with a finer k-mesh (15 holes, in PBEsol); by 0.03 eV on average and 0.13 at most with a cutoff of 600 eV and exact projectors (9 holes, in r²SCAN). Between our thin slabs of one compound, the distance of the substrate's own lines from each other varies by up to about 0.4 eV (0.7 in SrTiO₃). No shift of a surface species from a free molecule was checked against measurements, and such a one also has the error of the face's vacuum level. The lines are for this coverage, and include the field of the species in the other cells. In three PBEsol tests outside metals, a quarter of the coverage moved a line by 0.14 to 0.37 eV, or 14 to 27% of the species' change to the vacuum level. A line also depends on its structure: bonds 0.02 Å shorter moved one molecule's Hf 4f by 0.22 eV.", "substrate": {"about": "Its own lines are of a hole on one atom near the clean slab's middle, which is only 6 Å under its outermost atoms, moved by their initial-state shifts to the mean of that element's atoms there.", "binding_energy_eV": {"Hf 4f7/2": {"r²SCAN": 20.53, "HSE06": 20.5, "PBEsol": 20.19}, "O 1s": {"r²SCAN": 534.35, "HSE06": 534.35, "PBEsol": 534.51}}, "standard_deviation_of_those_atoms'_levels_in_r²SCAN_eV": {"Hf": 0.2, "O": 0.3}, "electronic_permittivity_in_the_slab's_middle_in_r²SCAN": 4.4, "change_of_the_vacuum_level_from_the_clean_face's_in_r²SCAN_eV": -0.17}, "lines": [{"line": "O 1s", "atom": "O1", "which_is": "O in CHO2, bonded to C, and to Hf of the surface", "atoms_like_it_with_itself": 2, "bond_lengths_ang": {"C": [1.25], "surface Hf": [2.37]}, "height_over_the_clean_face's_outermost_heavy_atom_ang": -1.3, "binding_energy_eV": {"r²SCAN": 536.32, "HSE06": 536.28, "PBEsol": 536.38}, "shifts": [{"from": "the substrate's own line", "eV": {"r²SCAN": 1.97, "HSE06": 1.94, "PBEsol": 1.87}, "initial-state_part_in_r²SCAN_eV": 0.9, "final-state_part_in_r²SCAN_eV": 1.07}, {"from": "free HCOOH's O bonded to C", "eV": {"r²SCAN": -2.56, "HSE06": -2.59, "PBEsol": -2.58}, "initial-state_part_in_r²SCAN_eV": -0.47, "final-state_part_in_r²SCAN_eV": -2.09}], "in_r²SCAN": {"bader_charge_without_and_with_the_hole_e": [-1.25, -0.73], "species'_gain_of_bader_electrons_with_the_hole": 0.2, "correction_for_the_hole's_images_already_included_eV": 2.61}}, {"line": "C 1s", "atom": "C2", "which_is": "C in CHO2, bonded to H and 2 O", "atoms_like_it_with_itself": 1, "bond_lengths_ang": {"H": [1.1], "O": [1.25, 1.26]}, "height_over_the_clean_face's_outermost_heavy_atom_ang": -0.7, "doubt": "Its energy was slow to settle, probably as electrons drifted into a level that the hole pulls down. So every functional's value may include some or all of that transfer, and a measured line may be split, or lie higher. ", "binding_energy_eV": {"r²SCAN": 292.93, "HSE06": 293.23, "PBEsol": 292.74}, "shifts": [{"from": "free HCOOH's C bonded to H and 2 O", "eV": {"r²SCAN": -2.79, "HSE06": -2.68, "PBEsol": -2.85}, "initial-state_part_in_r²SCAN_eV": -0.67, "final-state_part_in_r²SCAN_eV": -2.12}], "in_r²SCAN": {"bader_charge_without_and_with_the_hole_e": [1.68, 0.51], "species'_gain_of_bader_electrons_with_the_hole": 0.29, "correction_for_the_hole's_images_already_included_eV": 2.63}}, {"line": "Hf 4f7/2", "atom": "Hf3", "which_is": "surface Hf bonded to 7 O, and to O of the species", "atoms_like_it_with_itself": 1, "bond_lengths_ang": {"O": "2.02 to 2.34", "species O": [2.37]}, "height_over_the_clean_face's_outermost_heavy_atom_ang": -3.7, "binding_energy_eV": {"r²SCAN": 20.96, "HSE06": 20.95, "PBEsol": 20.58}, "shifts": [{"from": "the substrate's own line", "eV": {"r²SCAN": 0.43, "HSE06": 0.45, "PBEsol": 0.39}, "initial-state_part_in_r²SCAN_eV": 0.41, "final-state_part_in_r²SCAN_eV": 0.02}], "in_r²SCAN": {"bader_charge_without_and_with_the_hole_e": [2.66, 2.8], "correction_for_the_hole's_images_already_included_eV": 2.35}}, {"line": "O 1s", "atom": "O4", "which_is": "surface O bonded to H and 3 Hf", "atoms_like_it_with_itself": 1, "bond_lengths_ang": {"H": [0.97], "Hf": [2.24, 2.32, 2.4]}, "height_over_the_clean_face's_outermost_heavy_atom_ang": -2.5, "binding_energy_eV": {"r²SCAN": 536.78, "HSE06": 536.79, "PBEsol": 536.76}, "shifts": [{"from": "the substrate's own line", "eV": {"r²SCAN": 2.44, "HSE06": 2.44, "PBEsol": 2.25}, "initial-state_part_in_r²SCAN_eV": 1.55, "final-state_part_in_r²SCAN_eV": 0.89}], "in_r²SCAN": {"bader_charge_without_and_with_the_hole_e": [-1.37, -0.86], "correction_for_the_hole's_images_already_included_eV": 2.44}}, {"line": "Hf 4f7/2", "atom": "Hf5", "which_is": "surface Hf bonded to 6 O, and to O of the species", "atoms_like_it_with_itself": 1, "bond_lengths_ang": {"O": [2.02, 2.06, 2.11, 2.14, 2.2, 2.28], "species O": [2.23]}, "height_over_the_clean_face's_outermost_heavy_atom_ang": -3.2, "binding_energy_eV": {"r²SCAN": 20.73, "HSE06": 20.71, "PBEsol": 20.38}, "shifts": [{"from": "the substrate's own line", "eV": {"r²SCAN": 0.2, "HSE06": 0.21, "PBEsol": 0.19}, "initial-state_part_in_r²SCAN_eV": 0.11, "final-state_part_in_r²SCAN_eV": 0.09}], "in_r²SCAN": {"bader_charge_without_and_with_the_hole_e": [2.65, 2.8], "correction_for_the_hole's_images_already_included_eV": 2.37}}], "agreement_of_the_functionals": {"shifts_whose_sign_they_agree_on": 6, "shifts_whose_sign_they_disagree_on": 0, "their_mean_span": "0.09 eV, or 5% of the shifts' mean size"}, "clean_face's_top_atoms'_binding_energies_in_r²SCAN_eV": ["O bonded to H and 2 Hf, 2.6 Å deep: 535.39", "O bonded to H and 2 Hf, 1.3 Å deep: 536.52", "Hf bonded to 6 O, 3.3 Å deep: 20.79", "O bonded to H and Hf, 1.5 Å deep: 535.20", "Hf bonded to 7 O, 3.3 Å deep: 20.74", "O bonded to 3 Hf, 3.4 Å deep: 534.43", "O bonded to 4 Hf, 3.5 Å deep: 533.94", "O bonded to 4 Hf, 3.2 Å deep: 534.44"], "structure": {"about": "In Å, with z along the outward normal. The atoms with lines are numbered, and the rest of the species and the slab's nearest atoms follow.", "cell_ang": [[11.045, 0.0, 0.0], [-0.301, 10.819, 0.0], [0.0, 0.0, 24.0]], "atoms": ["O1 0.00 0.00 0.00", "C2 -0.62 0.88 0.64", "Hf3 0.25 -0.31 -2.33", "O4 2.27 -0.28 -1.18", "Hf5 -2.19 2.05 -1.86", "O -1.47 1.71 0.21", "H -0.40 0.94 1.72", "H 1.98 -0.11 -0.27", "O -3.11 1.56 -3.60", "O -0.18 1.64 -1.99", "O -0.40 -2.13 -1.57", "O -1.27 3.65 -2.88", "O -3.89 1.63 -0.64", "O -1.90 -0.17 -2.28", "O -0.43 -0.81 -4.34", "O -3.52 3.81 -1.96", "O 1.71 0.96 -3.42", "Hf 3.23 -2.20 -1.84", "O 1.63 -2.00 -3.19", "Hf 3.53 1.28 -2.50", "O 4.21 -0.75 -2.90", "H -3.89 0.71 -0.30", "O -6.78 1.82 -0.48", "H -7.48 2.11 0.12", "O 4.17 -2.46 0.00", "Hf 0.65 3.00 -3.23", "Hf -5.19 3.24 -1.04", "Hf -2.43 -2.23 -1.77", "Hf -2.44 -0.19 -4.38", "H 4.41 -1.99 0.81", "Hf -2.64 5.04 -3.51"]}, "run_times": ["the ground state of a slab in VASP, in PBEsol and then r²SCAN and then HSE06, with its answer to a field (110 atoms): 1,819 s on 16 vCPUs (AMD EPYC).", "a core hole of a slab in VASP, in PBEsol and then r²SCAN and then HSE06, 5 runs (110 atoms): 1,155 to 1,909 s each on 16 vCPUs (AMD EPYC, Intel Xeon)."]}